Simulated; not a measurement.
{"formula": "MnPSe3", "space_group": "R-3", "property": "relaxed structure and ground state", "method": {"name": "B3LYP", "program": "dft", "in_general": "The crystal is relaxed with density functional theory in a plane-wave PAW code, using B3LYP, a hybrid functional that was fitted to molecules, with a fifth of exact exchange, with spin. DFT starts from a learned potential's guess (PET-MAD or PET-OMat) where that lies near the starting structure, and from the starting structure too where the guess goes far. A few collinear magnetic orders are tried wherever a moment survives, and the relaxation keeps the starting symmetry unless such an order lowers it. All this is at 0 K, for perfectly ordered crystals, without zero-point energy, spin–orbit coupling, a Hubbard U or long-range dispersion forces. Here r²SCAN relaxes each crystal first and searches its magnetic orders. B3LYP then relaxes it again on a coarser k-mesh, and its energy is corrected to the usual mesh by the change that r²SCAN shows between the two. In HSE06, where we tested it, that leaves an error of about 2 meV per atom in an insulator, and up to 20 in a metal. Where both functionals give a crystal no moments and a gap of over 0.15 eV, and r²SCAN shows that the coarser mesh displaces its structure, that is corrected in the same way."}, "caution": "Some of these results are doubtful; see the notes after them.", "structure": {"cell": {"a": 6.53, "c": 34.298}, "sites": [["Mn", "6c", 0, 0, 0.1667], ["P", "6c", 0, 0, 0.4674], ["Se", "18f", 0.0069, 0.3403, 0.2168]], "relaxed_in": "B3LYP", "starting_structure": "a calculated one from the Materials Project", "before_relaxation": {"space_group": "R-3", "cell": {"a": 6.4, "c": 20.716}, "sites": [["Mn", "6c", 0, 0, 0.1676], ["P", "6c", 0, 0, 0.4464], ["Se", "18f", 0.0017, 0.3378, 0.2488]]}}, "values": {"volume_Å3_per_atom": 42.22, "density_g_per_cm3": 2.54, "formation_energy_eV_per_atom": -0.541, "band_gap_eV": 2.97, "least_direct_gap_eV": 2.97, "magnetic_order": "antiferromagnetic", "net_spin_moment_μB_per_formula_unit": 0.0, "largest_atomic_spin_moment_μB": 4.5}, "notes_on_the_results": {"notes": ["Relaxed MnPSe₃: space group R-3, 10 atoms in the primitive cell, 42.22 Å³ per atom, 2.54 g/cm³", "Neighbours: Mn has 6 Se at 2.79 Å [MnSe₆ octahedron, angles 86 to 95°]. P has 3 Se at 2.21 Å and 1 P at 2.24 Å. Se has 1 P at 2.21 Å and 2 Mn at 2.79 Å. The shortest Mn–Mn distance is 3.77 Å.", "The strongest bonds, judged by their lengths, form layers.", "Formation energy: −0.541 eV per atom, from antiferromagnetic δ-Mn (space group Im-3m, not its usual form), black P (space group Cmce; measured enthalpies usually start from red P or else from white P, which lies higher) and trigonal Se (space group P3_121).", "Magnetism: antiferromagnetic, with no net moment. Spins are opposed in all of the Mn–Mn pairs at 3.77 Å. The spins form alternating (101) layers, 1.9 to 3.7 Å apart. The moments within atomic spheres, whose radii are about 0.4 of each atom's shortest bond and so grow with it, are Mn ±4.50 μB. r²SCAN searched the magnetic orders from eight collinear starts, and its best with opposed spins was then relaxed in B3LYP, as were parallel spins. In B3LYP it lies 28 meV per Mn below them. In r²SCAN itself, the best order with opposed spins lies 42 meV per Mn below parallel spins.", "r²SCAN had relaxed the crystal to 24.70 Å³ per atom.", "Band gap (B3LYP): 2.97 eV, direct, at a point near k = (0.33, 0.33, 0.25). On this structure r²SCAN's gap is 1.87 eV, and direct. Here k is in the reciprocal axes of the conventional cell."], "on_the_method": {"caveats": ["Its layers, chains or molecules are all but unbound in this functional, so its volume probably depends on where the relaxation stopped."]}}, "run_times": {"this_calculation": ["r²SCAN single point, 7 runs (spin-polarised): from 7 s (10 atoms, 50 k-points) to 11 s (20 atoms, 32 k-points, light settings) on 4 vCPUs (AMD EPYC), summing to 62 s.", "r²SCAN single point, 7 runs (spin-polarised): from 7 s to 13 s (both of those: 20 atoms, 32 k-points, light settings) on 16 vCPUs, summing to 67 s.", "r²SCAN relaxation, 4 runs (10 atoms, spin-polarised): from 10 s (50 k-points, 6 steps) to 19 s (81 k-points, 8 steps) on 16 vCPUs, summing to 55 s.", "B3LYP single point, 2 runs (10 atoms, 25 k-points, spin-polarised): 21 to 35 s each on 16 vCPUs (AMD EPYC).", "PBEsol+U single point, 2 runs (10 atoms, 16 k-points, spin-polarised): 5 to 6 s each on 4 vCPUs (AMD EPYC).", "B3LYP single point, 2 runs (10 atoms, 25 k-points, spin-polarised): 57 to 89 s each on 16 vCPUs (AMD EPYC).", "B3LYP relaxation, 4 runs (10 atoms, spin-polarised): from 32 s (16 k-points, 2 steps) to 4.8 min (25 k-points, 22 steps) on 16 vCPUs, summing to 10 min.", "r²SCAN single point with band energies, 3 runs (10 atoms, 108 k-points, spin-polarised): from 16 s (bands at 30 k-points) to 22 s (bands at 51 k-points) on 16 vCPUs (AMD EPYC), summing to 56 s.", "B3LYP single point with band energies (10 atoms, 25 k-points, bands at 3 k-points, spin-polarised): 65 s on 16 vCPUs (AMD EPYC).", "Together these used 4.8 vCPU-hours."]}}